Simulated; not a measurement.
{"material": "amorphous SiO₂/largely crystalline HfO₂ with an oxide layer of 75% Ag and 25% C", "family": "dipole layers between amorphous silica and largely crystalline hafnia", "design": {"dopant": "C", "codopant": "Ag", "share": 75}, "added_cations_1e14_per_cm2": {"Ag": 5.44, "C": 1.81}, "method": "Learned potentials made this structure. NEP89 quenched the two films, and PET-MAD relaxed them, and then, with every mass set to 25 u, melted the middle of the stack at 5000 K, held it at 3200 K for 4.5 ps, cooled it to 1400 K in 9 ps and then to 100 K, and relaxed it. r²SCAN at 500 eV (PAW, Γ point, dipole correction) then relaxed it for up to 12 steps, towards 0.12 eV/Å. Atoms tagged 0 stayed where the potentials put them, and those tagged 2 moved as one body. The undoped stacks' and crystalline oxides' values were calculated beforehand in the DFT code, with the same PAW files. A threshold shift is the vacuum step of a blank, which is the same stack with a layer of HfO₂, less this stack's. In trials with C alone, no chain of bonds joined the silica to the hafnia in 12 of 16 cells. The shift of such a cell is that of two separate faces with the oxide between them, and not of a bonded gate stack. About half of the carbon was free CO₂.", "check_against_measurements": "This method missed its check: for six elements, differences between mean shifts were 0.32 V off, where 0.25 was allowed and predicting no change gives 0.44. That supports a large change's direction, and not its size. The other quantities are unchecked. No measured shift was compared for Ag. No measured shift was compared for C.", "limits": "There is no silicon channel, gate metal or fixed charge, and the layer was put at the interface by hand. The potentials have no explicit long-range electrostatics. PET-MAD's energies favour large dipoles more than r²SCAN's do, so it probably exaggerates differences between layers. The slab's free faces can set its gap. The melt's height is fixed by an assumed volume for each oxide, which the added thickness mostly repeats.", "note": "This is one small glass. Its step scatters from glass to glass by 0.6 to 1.2 V, depending on the layer, so only the mean of many is a prediction. A state's shares are as the DFT code divides it among the atoms, and another division would give other shares.", "zero_of_the_shifts": "The blank only adds HfO₂ to HfO₂, which should shift nothing, yet its vacuum step lies 0.26 ± 0.05 V from that of the stack with no layer, for an unknown cause. So the zero of these shifts is unsure by about that much, and those from the blank were mostly more negative than the measured ones.", "threshold_shift_of_all_cells_V": {"mean": -0.906, "standard_error": 0.093, "cells": 125, "mean_from_the_stack_with_no_layer": -0.631}, "r2SCAN": {"vacuum_step_hafnia_less_silica_eV": -0.147, "slab_gap_eV": 2.378, "highest_filled_state_shares": {"O": 0.41, "Si": 0.01, "Hf": 0.02, "Ag": 0.56, "C": 0.0}, "lowest_empty_state_shares": {"O": 0.46, "Si": 0.05, "Hf": 0.02, "Ag": 0.45, "C": 0.03}, "threshold_shift_V": -1.378, "largest_force_left_eV_per_angstrom": 0.097, "dopants": {"Ag": {"effective_coordination_number": 3.0, "oxygen_bond_angstrom": 2.283, "share_of_its_oxygens_on_Si": 0.29, "share_of_its_oxygens_on_Hf": 0.64}, "C": {"effective_coordination_number": 2.5, "oxygen_bond_angstrom": 1.222, "share_of_its_oxygens_on_Si": 0.0, "share_of_its_oxygens_on_Hf": 0.4}}, "Si_O_Si_bridges": 45, "oxygens_on_one_Si": 6, "O_O_bonds": 0}, "structure_from_the_learned_potentials": {"cell_angstrom": [10.5, 10.5, 29.0], "elements": "O Si Si O O O Si O O O O Si O Si Si O Si Si O O O Si Si O O O O O O O O O Si O O O Si Si O O O Si O O O O Si O Si O Si O O O O Si O O Si Si O O Si Si O O Si O Si O O O Hf O O Hf O O Hf O O O Hf Hf Hf O O Hf O O Hf O O Hf O O O Hf O O O O O O Hf Hf O O O O O O O O O O O Hf Hf O O O O O O Hf Hf O O Hf O O Hf Hf Hf O O O O Hf O Hf Hf Hf O Ag C Ag Ag O Ag Ag O O Ag O O C O", "tags": "110111100111101011111011101101111001010000000011000001100111110010010000122122112221122122111222111111122111211212221221112122122211222221111221111111111111111", "positions_angstrom": [[1.491, 2.828, 9.968], [1.841, 8.138, 9.427], [0.545, 3.571, 8.869], [0.602, 1.701, 12.353], [10.065, 4.372, 9.886], [1.024, 4.29, 12.256], [4.389, 1.549, 11.826], [4.433, 6.752, 5.282], [5.133, 9.379, 5.778], [8.319, 9.364, 10.442], [4.837, 5.457, 9.544], [8.682, 4.995, 10.409], [8.651, 2.35, 14.131], [8.955, 9.348, 6.919], [7.276, 9.884, 11.62], [5.259, 4.156, 5.338], [0.608, 8.195, 12.09], [9.994, 0.59, 11.91], [2.124, 8.488, 12.57], [5.616, 1.709, 12.865], [8.871, 5.012, 12.011], [8.358, 6.497, 8.173], [3.431, 9.056, 11.707], [9.914, 4.673, 14.367], [3.136, 2.646, 11.994], [4.256, 7.725, 7.72], [8.708, 6.488, 9.748], [0.121, 6.795, 12.809], [6.817, 6.023, 8.096], [3.658, 0.11, 12.094], [10.316, 9.578, 12.447], [6.812, 9.554, 13.098], [5.89, 0.695, 9.456], [9.848, 2.943, 7.895], [9.446, 10.3, 8.133], [4.58, 8.0, 12.077], [4.066, 5.213, 5.716], [9.332, 3.302, 15.227], [5.896, 3.523, 7.749], [5.955, 1.586, 5.823], [10.474, 4.151, 5.606], [6.244, 3.152, 6.203], [1.408, 8.662, 7.956], [2.59, 8.597, 5.715], [10.284, 9.016, 5.994], [8.441, 7.936, 7.493], [10.268, 5.18, 12.848], [10.038, 0.807, 10.301], [6.064, 0.06, 6.437], [7.864, 3.404, 6.016], [1.165, 8.214, 6.423], [2.559, 4.74, 5.269], [1.379, 4.453, 7.772], [7.476, 1.128, 9.295], [4.888, 1.739, 10.225], [1.242, 4.994, 6.22], [0.971, 6.608, 6.252], [2.511, 6.631, 9.319], [1.552, 2.847, 11.634], [8.783, 0.166, 9.521], [5.971, 10.058, 10.635], [7.258, 4.299, 9.95], [9.262, 3.897, 6.681], [3.867, 6.323, 8.509], [2.962, 9.073, 10.125], [5.434, 0.229, 7.937], [4.122, 8.143, 6.122], [0.601, 7.996, 10.465], [6.134, 4.733, 8.81], [9.126, 5.378, 7.322], [7.634, 10.082, 6.28], [3.843, 5.244, 7.316], [7.181, 0.982, 14.066], [5.574, 7.72, 21.914], [5.573, 10.443, 21.721], [7.123, 2.534, 17.576], [9.074, 7.719, 21.913], [7.326, 5.233, 23.676], [2.076, 5.044, 19.492], [0.34, 1.307, 20.064], [9.076, 10.443, 21.722], [0.323, 2.793, 23.726], [9.074, 3.94, 23.303], [9.069, 5.193, 19.59], [9.086, 0.18, 19.594], [3.823, 5.234, 23.676], [9.072, 2.469, 21.913], [3.833, 2.373, 18.532], [3.823, 8.042, 23.728], [7.324, 2.792, 23.731], [7.228, 7.624, 18.294], [7.817, 8.621, 16.515], [3.84, 0.948, 20.073], [9.075, 9.19, 23.304], [0.324, 8.042, 23.727], [0.325, 10.484, 23.678], [4.779, 4.816, 14.059], [0.507, 2.361, 17.948], [5.64, 6.314, 17.959], [5.343, 3.604, 17.858], [7.27, 1.147, 20.121], [2.288, 6.225, 17.905], [0.376, 6.234, 20.127], [0.323, 5.234, 23.676], [2.075, 3.94, 23.302], [5.59, 4.944, 19.499], [3.869, 3.769, 19.95], [6.744, 5.764, 14.845], [7.324, 10.482, 23.678], [3.044, 8.828, 19.253], [5.496, 8.805, 18.382], [9.076, 5.193, 21.718], [2.132, 1.03, 18.003], [2.075, 10.442, 21.721], [5.575, 5.194, 21.72], [5.575, 2.469, 21.915], [7.471, 3.926, 19.21], [5.575, 3.94, 23.303], [7.324, 6.605, 22.202], [2.231, 3.529, 18.033], [8.56, 10.172, 15.095], [6.507, 1.505, 15.832], [2.075, 2.468, 21.913], [8.214, 3.708, 16.343], [3.824, 2.793, 23.729], [3.824, 1.353, 22.204], [5.752, 10.344, 19.631], [7.325, 8.041, 23.73], [2.073, 5.194, 21.72], [2.074, 9.19, 23.304], [8.861, 6.43, 18.041], [3.88, 6.292, 19.978], [0.323, 6.604, 22.202], [5.575, 9.19, 23.304], [0.323, 1.354, 22.203], [2.074, 7.72, 21.911], [3.824, 10.484, 23.679], [3.726, 8.406, 16.235], [0.123, 9.483, 19.067], [1.893, 10.316, 19.605], [0.043, 3.936, 19.093], [7.323, 1.354, 22.204], [3.824, 6.605, 22.202], [3.869, 7.489, 18.077], [0.115, 2.741, 16.042], [4.534, 8.274, 14.258], [8.767, 9.13, 15.773], [4.036, 5.843, 11.862], [1.632, 8.697, 15.745], [5.522, 1.118, 18.136], [5.136, 10.222, 16.198], [0.564, 7.603, 18.093], [9.911, 8.533, 15.741], [7.241, 6.412, 20.067], [9.705, 6.21, 16.008], [8.337, 0.715, 12.148], [7.676, 9.215, 19.458], [5.766, 5.283, 14.464], [8.981, 1.499, 18.045]]}, "structure_after_r2SCAN": {"cell_angstrom": [10.5, 10.5, 29.0], "elements": "O Si Si O O O Si O O O O Si O Si Si O Si Si O O O Si Si O O O O O O O O O Si O O O Si Si O O O Si O O O O Si O Si O Si O O O O Si O O Si Si O O Si Si O O Si O Si O O O Hf O O Hf O O Hf O O O Hf Hf Hf O O Hf O O Hf O O Hf O O O Hf O O O O O O Hf Hf O O O O O O O O O O O Hf Hf O O O O O O Hf Hf O O Hf O O Hf Hf Hf O O O O Hf O Hf Hf Hf O Ag C Ag Ag O Ag Ag O O Ag O O C O", "tags": "110111100111101011111011101101111001010000000011000001100111110010010000122122112221122122111222111111122111211212221221112122122211222221111221111111111111111", "positions_angstrom": [[1.543, 2.919, 9.958], [1.896, 8.21, 9.422], [0.545, 3.571, 8.869], [0.592, 1.932, 12.316], [10.039, 4.344, 9.884], [1.061, 4.521, 12.187], [4.382, 1.745, 11.718], [4.433, 6.752, 5.282], [5.133, 9.379, 5.778], [8.331, 9.544, 10.471], [4.836, 5.456, 9.535], [8.688, 5.027, 10.404], [8.571, 2.909, 13.932], [8.955, 9.348, 6.919], [7.315, 10.129, 11.64], [5.259, 4.156, 5.338], [0.648, 8.431, 12.036], [10.01, 0.818, 11.844], [2.163, 8.711, 12.519], [5.623, 1.968, 12.71], [8.906, 5.176, 11.986], [8.358, 6.497, 8.173], [3.483, 9.222, 11.655], [9.982, 5.09, 14.313], [3.153, 2.846, 11.953], [4.256, 7.725, 7.72], [8.738, 6.512, 9.729], [0.138, 7.047, 12.729], [6.817, 6.023, 8.096], [3.668, 0.302, 11.991], [10.353, 9.814, 12.371], [6.875, 9.822, 13.127], [5.898, 0.818, 9.413], [9.848, 2.943, 7.895], [9.446, 10.3, 8.133], [4.643, 8.194, 12.019], [4.066, 5.213, 5.716], [9.288, 3.76, 15.096], [5.896, 3.523, 7.749], [5.955, 1.586, 5.823], [10.474, 4.151, 5.606], [6.244, 3.152, 6.203], [1.408, 8.662, 7.956], [2.59, 8.597, 5.715], [10.284, 9.016, 5.994], [8.441, 7.936, 7.493], [10.316, 5.442, 12.77], [10.042, 0.994, 10.225], [6.064, 0.06, 6.437], [7.864, 3.404, 6.016], [1.165, 8.214, 6.423], [2.559, 4.74, 5.269], [1.379, 4.453, 7.772], [7.482, 1.238, 9.192], [4.873, 1.893, 10.104], [1.242, 4.994, 6.22], [0.971, 6.608, 6.252], [2.534, 6.682, 9.34], [1.572, 3.054, 11.615], [8.792, 0.291, 9.484], [6.005, 10.268, 10.657], [7.256, 4.331, 9.964], [9.262, 3.897, 6.681], [3.867, 6.323, 8.509], [3.021, 9.173, 10.065], [5.434, 0.229, 7.937], [4.122, 8.143, 6.122], [0.634, 8.171, 10.427], [6.134, 4.733, 8.81], [9.126, 5.378, 7.322], [7.634, 10.082, 6.28], [3.843, 5.244, 7.316], [7.201, 1.477, 13.98], [5.528, 8.441, 21.632], [5.527, 11.164, 21.439], [7.097, 3.149, 17.501], [9.028, 8.44, 21.631], [7.28, 5.954, 23.393], [2.023, 5.767, 19.209], [0.308, 1.998, 19.781], [9.03, 11.164, 21.439], [0.277, 3.514, 23.443], [9.028, 4.661, 23.02], [9.038, 5.898, 19.326], [9.044, 0.81, 19.338], [3.777, 5.955, 23.394], [9.026, 3.19, 21.631], [3.776, 3.104, 18.29], [3.777, 8.763, 23.446], [7.277, 3.513, 23.449], [7.208, 8.308, 18.012], [7.866, 9.288, 16.253], [3.786, 1.691, 19.822], [9.029, 9.91, 23.022], [0.278, 8.763, 23.445], [0.278, 11.205, 23.396], [5.377, 5.266, 13.995], [0.475, 3.0, 17.77], [5.608, 7.01, 17.671], [5.326, 4.288, 17.649], [7.193, 1.845, 19.789], [2.276, 6.941, 17.62], [0.336, 6.954, 19.841], [0.277, 5.955, 23.394], [2.028, 4.66, 23.02], [5.544, 5.663, 19.237], [3.805, 4.513, 19.69], [7.136, 6.632, 14.662], [7.278, 11.203, 23.396], [3.18, 9.609, 19.011], [5.512, 9.511, 18.016], [9.029, 5.914, 21.436], [2.114, 1.709, 17.757], [2.029, 11.163, 21.439], [5.528, 5.915, 21.437], [5.528, 3.19, 21.633], [7.437, 4.623, 19.006], [5.528, 4.661, 23.02], [7.277, 7.326, 21.92], [2.164, 4.228, 17.78], [8.718, 10.816, 14.887], [6.536, 2.089, 15.681], [2.028, 3.189, 21.631], [8.193, 4.258, 16.187], [3.778, 3.514, 23.446], [3.777, 2.074, 21.922], [5.661, 11.005, 19.349], [7.278, 8.762, 23.447], [2.027, 5.914, 21.437], [2.028, 9.91, 23.021], [8.839, 7.112, 17.759], [3.849, 7.027, 19.693], [0.277, 7.325, 21.919], [5.529, 9.911, 23.022], [0.276, 2.075, 21.92], [2.027, 8.441, 21.629], [3.778, 11.204, 23.397], [3.688, 9.074, 15.932], [0.117, 10.146, 18.844], [1.888, 10.992, 19.345], [-0.01, 4.637, 18.827], [7.277, 2.075, 21.922], [3.777, 7.326, 21.919], [3.865, 8.202, 17.793], [0.065, 3.118, 15.837], [5.055, 8.921, 14.202], [8.843, 9.723, 15.519], [4.204, 6.06, 11.856], [1.628, 9.319, 15.401], [5.423, 1.797, 17.886], [4.96, 10.991, 15.937], [0.543, 8.314, 17.769], [9.933, 9.055, 15.427], [7.196, 7.125, 19.782], [9.816, 6.729, 15.816], [8.361, 0.978, 12.078], [7.621, 9.887, 19.206], [6.264, 5.936, 14.346], [8.953, 2.138, 17.834]]}, "run_times": ["melt and quench of 2 cells with the learned potential PET-MAD, 64 runs (159 atoms): 2,135 to 7,452 s each on 4 vCPUs (AMD EPYC, Intel Xeon).", "r²SCAN relaxation, 126 runs (159 atoms): 114 to 886 s each on 16 vCPUs (AMD EPYC, Intel Xeon).", "HSE06 single point, 4 runs (159 atoms): 567 to 666 s each on 16 vCPUs (AMD EPYC, Intel Xeon)."]}